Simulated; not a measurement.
{"series": "Permittivity and gap: perovskite SrTiO₃, as a (hkl) film at 0% biaxial strain", "what_changes": "the film's plane", "about": "These values are gathered from the members' own records, and the series may have further members that aren't given here. A pair of members is compared in the methods that have both. The methods disagree on it if two put it in opposite orders, each by more than any stated margin, and it's otherwise too close to tell if one is within that margin. Signs are counted likewise. A percentage is null where the mean size is within the margin. Agreement between methods doesn't show that they're right.", "quantities": [{"quantity": "1000 over the static permittivity normal to the film", "methods_and_checks": ["DFT in VASP at 0 K, in small ordered cells, from structures that the learned potential PET-MAD proposed. Each functional has its own relaxations. A ferroelectric cell's permittivity is that of one frozen domain. So a dopant or strain that makes it more polar can lower it here, and yet raise it at room temperature, by bringing the Curie point nearer. No such permittivity has a check against measurements. Of the checks against measurements that bear on such cells, r²SCAN+rVV10 passed 2 and missed 3, as the members' records say. Undoped SrTiO₃ is slightly ferroelectric here in r²SCAN+rVV10 and PBEsol, but not in the LDA, so a change that undoes this can raise its permittivity. The real crystal isn't polar even when cold, because of its ions' quantum motion, which is left out here."], "members": [{"note": "By formal charges, its ions' shifts give a polarisation in µC/cm² of 9.3 in r²SCAN+rVV10, 13.9 in PBEsol and 2.3 in the LDA. Its own record lists a doubt.", "r²SCAN+rVV10": 1.6, "PBEsol": 3.6, "LDA": 1.7}, {"note": "By formal charges, its ions' shifts give a polarisation in µC/cm² of 8.7 in r²SCAN+rVV10, 13.5 in PBEsol and 1 in the LDA. In r²SCAN+rVV10 a direction is too flat to resolve, so the value may be as low as 0. Its own record lists a doubt.", "r²SCAN+rVV10": 2.1, "PBEsol": 4.4, "LDA": 1.1}, {"note": "By formal charges, its ions' shifts give a polarisation in µC/cm² of 8.6 in r²SCAN+rVV10, 13.4 in PBEsol and 0 in the LDA. Its own record lists a doubt.", "r²SCAN+rVV10": 3.0, "PBEsol": 6.2, "LDA": 1.5}]}, {"quantity": "1000 over the mean static permittivity", "methods_and_checks": ["DFT in VASP at 0 K, in small ordered cells, from structures that the learned potential PET-MAD proposed. Each functional has its own relaxations. A ferroelectric cell's permittivity is that of one frozen domain. So a dopant or strain that makes it more polar can lower it here, and yet raise it at room temperature, by bringing the Curie point nearer. No such permittivity has a check against measurements. Of the checks against measurements that bear on such cells, r²SCAN+rVV10 passed 2 and missed 3, as the members' records say. Undoped SrTiO₃ is slightly ferroelectric here in r²SCAN+rVV10 and PBEsol, but not in the LDA, so a change that undoes this can raise its permittivity. The real crystal isn't polar even when cold, because of its ions' quantum motion, which is left out here."], "members": [{"note": "By formal charges, its ions' shifts give a polarisation in µC/cm² of 9.3 in r²SCAN+rVV10, 13.9 in PBEsol and 2.3 in the LDA. Its own record lists a doubt.", "r²SCAN+rVV10": 2.1, "PBEsol": 4.0, "LDA": 0.5}, {"note": "By formal charges, its ions' shifts give a polarisation in µC/cm² of 8.7 in r²SCAN+rVV10, 13.5 in PBEsol and 1 in the LDA. In r²SCAN+rVV10 a direction is too flat to resolve, so the value may be as low as 0. Its own record lists a doubt.", "r²SCAN+rVV10": 1.6, "PBEsol": 3.3, "LDA": 0.2}, {"note": "By formal charges, its ions' shifts give a polarisation in µC/cm² of 8.6 in r²SCAN+rVV10, 13.4 in PBEsol and 0 in the LDA. In r²SCAN+rVV10 a direction is too flat to resolve, so the value may be as low as 0. Its own record lists a doubt.", "r²SCAN+rVV10": 1.5, "PBEsol": 3.3, "LDA": 1.1}]}, {"quantity": "the permittivity between fields of ±1 MV/cm normal to the film", "methods_and_checks": ["DFT in VASP at 0 K, in small ordered cells, from structures that the learned potential PET-MAD proposed. Each functional has its own relaxations. Of the checks against measurements that bear on such cells, r²SCAN+rVV10 passed none and missed 1, as the members' records say."], "members": [{"note": "The field switches it in r²SCAN+rVV10 and PBEsol. Its own record lists a doubt.", "r²SCAN+rVV10": 247.0, "PBEsol": 258.0, "LDA": 247.0}, {"note": "The field switches it in r²SCAN+rVV10 and PBEsol. Its own record lists a doubt.", "r²SCAN+rVV10": 280.0, "PBEsol": 310.0, "LDA": 237.0}, {"note": "The field switches it in r²SCAN+rVV10 and PBEsol. Its own record lists a doubt.", "r²SCAN+rVV10": 302.0, "PBEsol": 340.0, "LDA": 262.0}]}, {"quantity": "the gap, in eV", "methods_and_checks": ["DFT in VASP at 0 K, in small ordered cells, from structures that the learned potential PET-MAD proposed. Each functional has its own relaxations, but for the hybrids and any G₀W₀, which are on the r²SCAN+rVV10 structures. Of the checks against measurements that bear on such cells, HSE06 passed 1 and missed none, as the members' records say."], "members": [{"note": "Its own record lists a doubt.", "r²SCAN+rVV10": 2.4, "PBEsol": 2.12, "LDA": 1.96, "HSE06": 3.51, "dielectric-dependent hybrid": 3.44}, {"note": "Its own record lists a doubt.", "r²SCAN+rVV10": 2.39, "PBEsol": 2.11, "LDA": 1.97, "HSE06": 3.51, "dielectric-dependent hybrid": 3.43}, {"note": "Its own record lists a doubt.", "r²SCAN+rVV10": 2.39, "PBEsol": 2.11, "LDA": 1.97, "HSE06": 3.51, "dielectric-dependent hybrid": 3.43}]}]}